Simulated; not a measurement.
{"series": "The residual resistivity of Mo2N (fcc metal with ordered N in half of its octahedral holes) with Cl on sites of N", "what_changes": "their number", "about": "These values are gathered from the members' own records, and the series may have further members that aren't given here. A pair of members is compared in the methods that have both. The methods disagree on it if two put it in opposite orders, each by more than any stated margin, and it's otherwise too close to tell if one is within that margin. Signs are counted likewise. A percentage is null where the mean size is within the margin. Agreement between methods doesn't show that they're right.", "quantities": [{"quantity": "the residual resistivity, in µΩ·cm", "methods_and_checks": ["The Kubo–Greenwood formula on plane-wave DFT in VASP, with our own extrapolation from an added scattering rate η to none, in three random supercells of about 200 sites, with their atoms at rest after relaxations by a learned potential and then PBEsol. The cells' scatter leaves a value unsure by several per cent or more, in all the methods alike, so close members' order is unsure. We didn't calculate whether a crystal would hold so much disorder. We compared about 680 of our results with about 3 defects for each 100 sites, in PBEsol, with the dilute limit by another method and program, which they needn't match exactly. In hosts with ample carriers, about 530 defects with no spin gave a median of 0.99 times that limit, with four fifths between 0.78 and 1.22 times, and all between 0.3 and 2.5. Another 70 weak scatterers, whose limit is under 5 µΩ·cm, gave 0.8 to 2.3 times, and 34 that were run with spin 0.2 to 1.9. In semimetals and other hosts with few carriers, 46 gave 0.1 to 3.3 times. That leaves out the cases that we call unresolved and ten whose guests lay in another place, and no larger amount was compared. The functionals share these errors, so their spread is no bound on them. This method narrowly passed its lab check on crystals. r²SCAN (or PBEsol, for three with moments) was off by a factor of 1.32 on average, where our limit for passing is 1.35, against the measured residual resistivities of 21 crystals with 2 to 26% of vacancies or solutes. It gave 0.6 to 1.3 times the measured value, but 3.5 times for one nitride whose perfect crystal is unstable. It put in the right order all ten pairs that differ only in amount, and whose measured values differ by over 20%. None had interstitials or exchanged atoms, and none was of NiAl, TiN, Ru, Mo, Rh or Ir."], "members": [{"member": "3.1 for each 100 of all its sites, which is 9% of its N sites", "note": "Even with no defects, the shaken crystal's atoms ended 0.11 Å (rms) from the sites that another functional gave, so the host is unstable, or its structure depends on the functional. Its own distortion is in these values and in the perfect crystal's. Even the perfect crystal changed its shape by 3% as it relaxed, from the one that another functional gave, and so may no longer have the named structure. A relaxation stopped early, with forces of up to 0.18 eV/Å and pressures of up to 0.1 GPa.", "r²SCAN": 96.6, "PBEsol": 92.1, "LDA": 91.6}, {"member": "6.2 for each 100 of all its sites, which is 19% of its N sites", "note": "Even with no defects, the shaken crystal's atoms ended 0.11 Å (rms) from the sites that another functional gave, so the host is unstable, or its structure depends on the functional. Its own distortion is in these values and in the perfect crystal's. Even the perfect crystal changed its shape by 3% as it relaxed, from the one that another functional gave, and so may no longer have the named structure. A cell changed its shape by 3%, which a film's surroundings might not allow. A relaxation stopped early, with forces of up to 0.19 eV/Å and pressures of up to 0.2 GPa.", "r²SCAN": 121.0, "PBEsol": 115.0, "LDA": 114.0}, {"member": "12.0 for each 100 of all its sites, which is 36% of its N sites", "note": "Even with no defects, the shaken crystal's atoms ended 0.11 Å (rms) from the sites that another functional gave, so the host is unstable, or its structure depends on the functional. Its own distortion is in these values and in the perfect crystal's. Even the perfect crystal changed its shape by 3% as it relaxed, from the one that another functional gave, and so may no longer have the named structure. In the relaxation up to 61% of a cell's atoms on sites moved by over 0.6 Å, so the lattice has partly rebuilt itself, and the name says only how it began. A cell changed its shape by 11%, which a film's surroundings might not allow. A relaxation stopped early, with forces of up to 0.20 eV/Å and pressures of up to 0.5 GPa.", "r²SCAN": 159.0, "PBEsol": 149.0, "LDA": 148.0}], "agreement": {"margin": 2.0, "all methods": {"on_each_member's_sign": {"agree": 3, "disagree": 0}, "on_each_pair's_order": {"agree": 3, "disagree": 0}}, "PBEsol against r²SCAN": {"on_each_member's_sign": {"agree": 3, "disagree": 0}, "on_each_pair's_order": {"agree": 3, "disagree": 0}, "mean_difference": -6.83, "mean_absolute_difference_as_percent_of_the_mean_size": 5.4, "mean_absolute_difference_in_changes_between_members_as_percent_of_their_mean_size": 8.8}, "LDA against r²SCAN": {"on_each_member's_sign": {"agree": 3, "disagree": 0}, "on_each_pair's_order": {"agree": 3, "disagree": 0}, "mean_difference": -7.67, "mean_absolute_difference_as_percent_of_the_mean_size": 6.1, "mean_absolute_difference_in_changes_between_members_as_percent_of_their_mean_size": 9.6}}}]}